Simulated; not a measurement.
{"property": "capture of carriers at a defect's level", "host": "bixbyite Y₂O₃", "formula": "Y2O3", "space_group": "Ia-3", "defect": "a vacancy of Y", "symbol": "v_Y", "level": "(-1/-2)", "lies_on": "site 2 of Y's 2 kinds (6 O at a mean 2.28 Å in the crystal)", "method": "Every value is calculated by DFT, and not measured, in our plane-wave PAW DFT code. Each is under its method's name: the screened hybrid HSE06; DD-r²SCAN, which is r²SCAN with a share of 1/ε∞ = 0.267 of unscreened exact exchange; the middle-range hybrid HISS; or plain r²SCAN, whose gap is too narrow. The cell has 160 sites, on r²SCAN's lattice, with one mean-value k-point and smooth cutoffs centred on 510 eV (HSE06 and HISS) and 540 eV (DD-r²SCAN and r²SCAN). Each charge's start came from a search of many sites, shapes and spins in r²SCAN and HSE06, on an earlier build. HSE06 relaxed those starts. To find two states that a downhill path joins, one charge's structure is then given the other charge and relaxed. Each method relaxed both states at those spins, and followed each along the line through the minima, with closed shells kept unpolarised. Lower electronic states were searched for at both minima's structures, and not at the other points. The points take a looser SCF tolerance than the default, which moved a test's energy by under 0.2 meV. Where the carrier leaves its orbital on the defect, the difference of the two curves is extended as a straight line. Levels have Kumagai and Oba's correction (Phys. Rev. B 89, 195205), and count from that method's own band edges. The ions beyond the cell are added, as a second vibration that a point charge displaces, to the relaxation energies, Huang–Rhys factors, light, barriers and cross-sections. Cross-sections follow Alkauskas, Yan and Van de Walle (Phys. Rev. B 90, 075202), on each method's anharmonic curves. All take HSE06's electron–phonon coupling with the bands within 26 meV of the edge, uncorrected for the cell's charge, and a point charge's Sommerfeld factor at HSE06's harmonic mean mass. That analysis is by our own code. There is no spin–orbit coupling, dispersion term, vibrational entropy or narrowing of the gap by vibrations.", "lab_check": {"result": "This kind missed most of the marks that were set before it was compared with measurements. Only its levels passed. The figures are HSE06's, mostly for Si, Ge and GaN, and no gate oxide or silicon nitride was checked.", "levels": "Passed in HSE06 and DD-r²SCAN, and missed in the other two. 55 of 57 were found, and missed by 0.13 eV on average (10% of the gap), and by up to 0.67. DD-r²SCAN's missed by 0.13, HISS's by 0.18 and r²SCAN's by 0.28. Differences within a host missed by 0.14 eV, which is 90% of their mean size, though those over 0.2 eV had the right sign in 93% of pairs. The only three in oxides (Ga₂O₃ and ZnO) were all about 0.4 eV too shallow (34 to 71% of their depth). HSE06's gaps of GaN and AlN are 8% too narrow, and the other hybrids' 5 to 16% too wide. Oxides' gaps may be further off.", "relaxation_energies": "Missed. 20 were too large by 0.17 eV on average (53% of the measured mean), as an offset and not a factor, and the other hybrids' were larger still. In GaN about 0.07 eV of that comes from how the measured ones are defined. Changes within a host were good to 28%, and those over 0.1 eV had the right sign in 96% of pairs. Ten phonon energies were 37% too low, largely as they leave out the ions beyond the cell.", "light": "Missed. All 16 energies were too low, by 0.45 eV on average (17%; DD-r²SCAN's missed by 12% and HISS's by 11%) and by up to 1.3 in ZnO, though changes over 0.2 eV within a host all had the right sign. Ten widths in GaN were within 11% on average, but their order was unreliable.", "cross_sections": "Missed badly. 30 of 44 got a value. The 16 that release under three times their relaxation energy were off by a median factor of 10, and by up to 10⁵. The other 14 were off by a median factor of about 6,000, and by up to 10¹⁰ or more, nearly all too low, as were all 7 at attractive centres.", "barriers": "Missed. The cross-sections' own had a value for only 11, which missed by 0.02 eV on average, or as much as their size. Of the 16 classical barriers on the curves, 8 were under 0.1 eV, and the rest were 0.12 to 2.3 eV. So a high barrier or a small cross-section here doesn't show that the real capture is slow."}, "known_error": "A random sample, of 69 levels of 25 defects, was repeated in HSE06 in a cell about twice as large, at one k-point. In gaps over 2 eV the levels moved by 0.3% of the gap on average, the relaxation energies by 1.5% of their mean and the barriers by 5% of theirs. In narrower gaps those were 1.3%, 7% and 27%, the last mostly in a few cases. Cross-sections typically moved under twofold, but at worst by over 10⁵ (in Ge). By the later, fuller set of those repeats, about one in nine distances between the minima, and one in seven Huang–Rhys factors, moved by 10% or more. Searching 26 crossings in all coordinates changed their barriers by about 20% of their mean, and lowered 5 by over 0.1 eV. In a small cell, VASP's HSE06 repeated 172 sums of the two relaxation energies to 0.3% of their mean in the wider gaps, and to 0.5% in the narrower. In one more it ended in another electronic state, and was 55% higher. A barrier that rests on an extended curve is rough. Searching 61 defects again, with three times the random moves, found a lower state at 7 of their 183 stable charges (4%).", "definitions": "Q is the mass-weighted distance along the straight line from the higher charge's minimum (x = 0) to the lower's (x = 1). A charge's relaxation energy is its energy at the other's structure above its own minimum. Its phonon energy is from the cell's curvature along Q about that minimum, and its Huang–Rhys factor counts the phonons in its relaxation. A barrier on the curves is the least classical energy at which the two states meet, with the carrier at its band's edge. Tunnelling or a crossing off the line can make a real activation energy far lower, and a repulsive centre's field adds to it. Marcus's is (released − λ)²/4λ, for the mean relaxation energy λ, where the two are within twofold. A capture is inverted if it releases more than the final charge's relaxation energy. Light's energies are vertical ones, between the level and that band's edge. They're given where they lie in the gap and both charges keep the carrier on the defect, and don't show that it glows. A width is at half height, for a Gaussian. It takes one vibration along the line for all those in the cell, and so is narrower than they would give wherever soft and stiff ones both take part. A cross-section is for direct capture by many phonons alone, into one final structure, and is the coefficient over √(3kT/m), with the density-of-states mass. It leaves out capture through excited or hydrogen-like states, other vibrations, Auger capture and light, so a real one can be far larger. The carrier is taken to be in its band, though many oxides trap holes by themselves. A host's atom between the sites, with an empty site beside it, has sometimes just swung aside by about 1 Å, with its bonds whole. A small v is a vacancy.", "notes_with_values_in_HSE06_unless_they_name_another_method": ["In this host HSE06 traps a hole with no defect, about 0.13 eV from its band's edge. So a defect binds one only by as much as its level is deeper than that.", "Some of these results are doubtful; see the notes after them."], "band_gap_eV": {"HSE06": 5.66, "DD-r²SCAN": 6.82, "HISS": 6.42, "r²SCAN": 4.67}, "level_above_valence_band_eV": {"HSE06": 1.92, "DD-r²SCAN": 2.32, "HISS": 2.38, "r²SCAN": 0.94}, "distance_between_the_minima_u½Å": {"HSE06": 6.6, "DD-r²SCAN": 6.59, "HISS": 6.68, "r²SCAN": 6.25}, "longest_move_of_an_atom_Å": {"HSE06": 1.0, "DD-r²SCAN": 1.01, "HISS": 1.02, "r²SCAN": 0.96}, "part_of_each_relaxation_energy_from_ions_beyond_the_cell_eV": 0.29, "states": [{"charge": -1, "net_spin_μB": 0, "structure_in_HSE06": "A 6-fold site of Y is empty. Of the host's other atoms, these have drawn together: O–O from 3.12 to 1.47 Å. Of the host's other atoms, these have drawn apart: Y–O from 2.33 to 3.35 Å and O–Y from 2.33 to 3.34 Å.", "relaxation_is_a_rough_one_from_an_extended_curve_in": "r²SCAN", "relaxation_energy_eV": {"HSE06": 2.48, "DD-r²SCAN": 2.93, "HISS": 3.38, "r²SCAN": 1.0}, "phonon_energy_meV": {"HSE06": 111, "DD-r²SCAN": 112, "HISS": 118, "r²SCAN": 104}, "Huang_Rhys_factor": {"HSE06": 24.0, "DD-r²SCAN": 27.0, "HISS": 30.0, "r²SCAN": 11.0}}, {"charge": -2, "net_spin_μB": 1, "structure_in_HSE06": "A 6-fold site of Y is empty.", "relaxation_is_a_rough_one_from_an_extended_curve_in": "HSE06, HISS and r²SCAN", "relaxation_energy_eV": {"HSE06": 4.49, "DD-r²SCAN": 4.69, "HISS": 5.1, "r²SCAN": 4.19}, "phonon_energy_meV": {"HSE06": 40, "DD-r²SCAN": 42, "HISS": 42, "r²SCAN": 37}, "Huang_Rhys_factor": {"HSE06": 110.0, "DD-r²SCAN": 110.0, "HISS": 120.0, "r²SCAN": 110.0}}], "electron_capture": {"reaction": "v_Y(-1) + e⁻ → v_Y(-2)", "centre": "repulsive", "energy_released_eV": {"HSE06": 3.74, "DD-r²SCAN": 4.5, "HISS": 4.04, "r²SCAN": 3.73}, "barrier_rests_on_an_extended_curve_in": "HSE06, DD-r²SCAN, HISS and r²SCAN", "barrier_on_the_curves_eV": {"HSE06": 0.08, "DD-r²SCAN": 0.02, "r²SCAN": 0.03}, "Marcus's_barrier_eV": {"HSE06": 0.0, "DD-r²SCAN": 0.03, "HISS": 0.0}, "no_cross_section": "No usable electron–phonon coupling was obtained."}, "hole_capture": {"reaction": "v_Y(-2) + h⁺ → v_Y(-1)", "centre": "attractive", "energy_released_eV": {"HSE06": 1.92, "DD-r²SCAN": 2.32, "HISS": 2.38, "r²SCAN": 0.94}, "barrier_rests_on_an_extended_curve_in": "r²SCAN", "barrier_on_the_curves_eV": {"r²SCAN": 0.0}, "Marcus's_barrier_eV": {"HSE06": 0.18, "DD-r²SCAN": 0.15, "HISS": 0.2}, "no_cross_section": "No usable electron–phonon coupling was obtained."}, "agreement_between_methods": {"the_level_lies": {"in the gap's lower half": "HSE06, DD-r²SCAN, HISS and r²SCAN"}, "the_lower_barrier_on_the_curves_is": {"the electron's": "HSE06, DD-r²SCAN and HISS", "neither, within 0.05 eV or both too high": "r²SCAN"}, "the_electron's_capture_is": {"not inverted": "HSE06, DD-r²SCAN, HISS and r²SCAN"}, "the_hole's_capture_is": {"not inverted": "HSE06, DD-r²SCAN, HISS and r²SCAN"}, "range_of_λ_among_the_hybrids_as_percent_of_its_mean": 20}, "atoms_in_HSE06": {"orbital_that_takes_the_carrier": "By Löwdin's projections at x = 0.44 and one k-point, which can make like atoms differ, it has 43% on O2 (mostly p) and 35% on O1 (mostly p), and 2% on the half of the atoms that is furthest from the defect.", "bonds_and_near_distances_that_change_most_Å_from_-1_to_-2": ["O2–O1 1.469 → 3.345", "Y2–O1 3.345 → 2.220", "O2–Y1 3.344 → 2.355", "O4–O2 3.728 → 3.156", "O4–O1 4.504 → 5.038", "O3–O1 3.729 → 3.246", "Y5–O1 2.410 → 2.143", "O1–Y3 2.363 → 2.158", "Y2–O8 2.158 → 2.329"], "shortest_distances_between_a_vacancy's_neighbours_Å": ["O–O 1.47 → 3.34 (3.12 in the perfect crystal)", "O–O 3.30 → 3.32 (2.93 in the perfect crystal)", "O–O 3.30 → 3.32 (2.93 in the perfect crystal)", "O–O 3.34 → 3.33 (2.92 in the perfect crystal)", "O–O 3.34 → 3.35 (2.92 in the perfect crystal)", "O–O 3.73 → 3.16 (2.92 in the perfect crystal)"], "columns": "atom | place at x = 0, in Å from the defect's middle | move to x = 1, in Å | moments at x = 0 and 1, in μB | Bader charges likewise", "nearest_atoms": ["O1 | 2.02 0.47 -0.56 | -0.27 0.67 -0.69 | 0.00 0.02 | -0.80 -1.43", "O2 | 2.02 -0.47 0.56 | -0.35 -0.61 0.68 | 0.00 0.82 | -0.80 -0.87", "O3 | -1.40 1.69 -1.42 | -0.04 0.02 -0.01 | 0.00 0.00 | -1.46 -1.46", "O4 | -1.40 -1.69 1.42 | -0.01 -0.02 0.01 | 0.00 0.02 | -1.46 -1.45", "O5 | -1.04 -1.55 -1.90 | 0.02 -0.01 0.03 | 0.00 0.00 | -1.44 -1.45", "O6 | -1.04 1.55 1.90 | 0.02 0.00 -0.01 | 0.00 0.00 | -1.44 -1.45", "Y1 | 0.21 -2.33 2.67 | 0.04 0.01 -0.02 | 0.00 0.01 | 2.20 2.22", "Y2 | 0.21 2.33 -2.67 | 0.13 -0.09 0.11 | 0.00 0.00 | 2.20 2.23", "Y3 | 3.04 -0.09 -2.62 | -0.06 0.11 -0.01 | 0.00 0.00 | 2.24 2.23", "Y4 | 3.04 0.09 2.62 | 0.01 -0.02 0.09 | 0.00 0.01 | 2.24 2.24", "Y5 | 3.05 2.63 -0.28 | -0.06 0.01 -0.08 | 0.00 0.00 | 2.23 2.21", "Y6 | 3.05 -2.63 0.28 | -0.01 -0.08 0.03 | 0.00 0.01 | 2.24 2.23", "O7 | 1.94 -1.46 3.89 | 0.02 -0.01 0.10 | 0.00 0.05 | -1.51 -1.48", "O8 | -0.81 3.93 -3.71 | 0.01 0.00 0.01 | 0.00 0.00 | -1.48 -1.49"]}, "curves_in_HSE06": {"columns": "x | Q in u½Å | the cell's energy in eV above its own minimum, of v_Y(-1) | of v_Y(-2). Brackets mark a point that the curve leaves out, as one charge's electrons are changing their state there or before it, and a dash one that wasn't obtained.", "points": ["-0.18 | -1.17 | 2.669 | –", "-0.14 | -0.93 | 1.450 | –", "-0.10 | -0.66 | 0.620 | –", "-0.08 | -0.50 | 0.325 | (4.527)", "0.00 | 0.00 | 0.000 | (3.922)", "0.11 | 0.73 | 0.365 | 2.883", "0.22 | 1.47 | 1.032 | 1.979", "0.33 | 2.20 | 1.664 | 1.422", "0.44 | 2.93 | 2.125 | 1.062", "0.56 | 3.67 | 2.339 | 0.781", "0.67 | 4.40 | 2.362 | 0.522", "0.78 | 5.14 | 2.294 | 0.277", "0.89 | 5.87 | 2.213 | 0.082", "1.00 | 6.60 | 2.190 | 0.000", "1.15 | 7.61 | 2.417 | 0.229", "1.24 | 8.17 | 2.792 | 0.643", "1.33 | 8.79 | 3.534 | 1.451", "1.42 | 9.35 | (4.663) | 2.658"]}, "host_crystal": {"primitive_cell_Å": ["5.3045 5.3045 5.3045", "5.3045 -5.3045 -5.3045", "-5.3045 5.3045 -5.3045"], "supercell_matrix": [[-1, 1, 0], [0, -1, 1], [1, 2, 1]], "nearest_image_Å": 15, "means_over_directions_in_r²SCAN": {"optical_permittivity": 3.75, "static_permittivity": 12.8, "mean_longitudinal_optical_phonon_meV": 74}, "masses_of_one_band_and_valley_in_HSE06": {"electron": {"density_of_states": 0.52, "harmonic_mean": 0.52}, "hole": {"density_of_states": 2.9, "harmonic_mean": 2.5}}}, "notes_on_the_results": {"notes_with_values_in_HSE06_unless_they_name_another_method": ["v_Y(-1) is never the lowest charge (a negative U), by at least 0.26 eV: 0 and -3 are equal at 1.79 eV from the valence band's edge, though their lowest states and its own aren't all on one kind of site.", "At the other charge's structure v_Y(-1) has a lower electronic state than the one whose values are given: by 1.07 eV in HSE06 (net spin 2 μB), 1.64 eV in DD-r²SCAN (net spin 2 μB) and 1.77 eV in HISS (net spin 2 μB).", "This v_Y(-2) lies 0.18 eV above the lowest that was found at that charge, which lies on site 1 of Y's 2 kinds (6 O at a mean 2.28 Å in the crystal). The level between the two charges' lowest states, which needs a change of site, is at 1.74 eV from the valence band's edge.", "v_Y(-2) is never the lowest charge (a negative U), by at least 0.21 eV: 0 and -3 are equal at 1.79 eV from the valence band's edge, though their lowest states and its own aren't all on one kind of site.", "In HSE06 and r²SCAN a curve has a hump between the minima, so the straight line is a poor path, and its barriers, phonon energies and cross-sections may be far off.", "In DD-r²SCAN the carrier changes its orbital on the defect between the minima. The curves keep to one orbital, so barriers beyond that change are less sure.", "In DD-r²SCAN and HISS an atom moves by over 0.6 Å, so one straight vibration describes the change only roughly."]}, "run_times": ["HSE06 relaxation and search for lower electronic states in our DFT code, 4 runs (159 atoms): 26 to 112 s each on one H100.", "HSE06 in our DFT code: both charges' relaxations, the points of both curves, and the searches for lower electronic states (159 atoms): 315 s on one H100.", "HSE06 relaxation of the perfect supercell, and band edges in the primitive cell, in our DFT code (160 atoms): 20 s on one H200.", "HSE06 electron–phonon couplings with the band edges in our DFT code (159 atoms): 135 s on one H100.", "DD-r²SCAN in our DFT code: both charges' relaxations, the points of both curves, and the searches for lower electronic states (159 atoms): 492 s on one H100.", "DD-r²SCAN relaxation of the perfect supercell, and band edges in the primitive cell, in our DFT code (160 atoms): 20 s on one H200.", "HISS in our DFT code: both charges' relaxations, the points of both curves, and the searches for lower electronic states (159 atoms): 418 s on one H100.", "HISS relaxation of the perfect supercell, and band edges in the primitive cell, in our DFT code (160 atoms): 37 s on one H200.", "r²SCAN in our DFT code: both charges' relaxations, the points of both curves, and the searches for lower electronic states (159 atoms): 1,763 s on 32 vCPUs (AMD EPYC).", "r²SCAN relaxation of the perfect supercell, and band edges in the primitive cell, in our DFT code (160 atoms): 18 s on 32 vCPUs (AMD EPYC)."]}